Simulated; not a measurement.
{"formula": "FeSO4·H2O", "space_group": "C2/c", "property": "the elastic constants, and the bulk, shear and Young's moduli", "method": {"name": "small strains, starting from the crystal as relaxed in revPBE+D3", "program": "our DFT code", "run_in": "revPBE+D3", "as_run": ["Our DFT code strained the relaxed crystal, in revPBE+D3."], "by_quantity": ["bulk modulus: revPBE+D3, Hill's mean"], "in_general": "The cell is strained slightly along each independent direction, its atoms are relaxed, and the elastic constants are read from the stresses, in the ground state's own method and magnetic order. The moduli are Hill's means for a dense polycrystal at 0 K. They say how a perfect crystal gives at first, and nothing of when it yields or breaks. Our DFT code, VASP or ABINIT gives the forces and stresses, and our own scripts fit the constants to them. Outside our DFT code they also relax the atoms, and they correct VASP's stress for its cutoff."}, "notes": ["Our DFT code strained the relaxed crystal, in revPBE+D3."], "caution": "Some of these results are doubtful; see the notes after them.", "structure": {"cell": {"a": 6.99, "b": 7.675, "c": 7.646, "beta": 116.45}, "sites": [["Fe", "4c", 0.25, 0.25, 0], ["H", "8f", 0.0877, 0.0305, 0.7083], ["S", "4e", 0, 0.4097, 0.25], ["O", "4e", 0, 0.8945, 0.25], ["O", "8f", 0.0085, 0.3008, 0.0936], ["O", "8f", 0.1955, 0.4739, 0.8354]], "relaxed_in": "revPBE+D3", "starting_structure": "a measured one from the Crystallography Open Database"}, "values": {"bulk_modulus_in_GPa": 49, "shear_modulus_in_GPa": 23, "Young's_modulus_in_GPa": 60}, "notes_on_the_results": {"notes": ["Elastic constants in GPa (atoms relaxed under strains of about 1%, x along a and y in the plane of a and b): C₁₁ = 114, C₁₂ = 55.3, C₁₃ = 29.3, C₂₂ = 70.3, C₂₃ = 24.7, C₃₃ = 67.0, C₄₄ = 24.2, C₅₅ = 27.7, C₆₆ = 24.7, C₁₅ = −17.9, C₂₅ = −3.8, C₃₅ = −1.4, C₄₆ = 4.4.", "A polycrystal, by Hill's mean: bulk modulus 49.0 GPa, shear modulus 23.4 GPa, Young's modulus 60.5 GPa, Poisson's ratio 0.29."], "on_the_method": {"caveats": ["D3's coefficients change steeply with this crystal's size, which may have given it a false cell, energy, modulus or magnetic order."]}}, "run_times": {"this_calculation": ["Our DFT code, revPBE+D3 relaxation in a fixed cell for the elastic constants, 9 runs (36 atoms, 144 k-points, spin-polarised): from 38 s (5 steps) to 2.2 min (7 steps) on 16 vCPUs, summing to 10 min.", "Our DFT code, revPBE+D3 single point for the elastic constants (36 atoms, 144 k-points, spin-polarised): 16 s on 16 vCPUs (AMD EPYC).", "Together these used 2.8 vCPU-hours."]}}